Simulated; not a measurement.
{"formula": "LaSiF", "space_group": "Cmcm", "property": "optical response and colour of a metal", "method": {"name": "r²SCAN", "program": "dft", "known_error": "In our tests on 21 metals, its reflectance near 633 nm missed the measured one by 4 percentage points in the median, but by 19 to 28 in copper, TiN and AuAl₂, and in an earlier test by 38 in VN."}, "notes": ["The spectrum is that of independent particles, without local fields or spin–orbit coupling. The free electrons' damping isn't calculated, but taken as 0.1 eV. The transitions between bands are smeared by 0.1 eV, and their lifetimes, which would smooth peaks and dips, are left out.", "A reflectance is a flat surface's at normal incidence, and the colour is that of its mirror reflection in daylight. They and ε are means over polarisations. The film is free-standing and has that mean ε, and the sunlight is AM1.5G. The sphere is far smaller than the wavelength, and a value for a range is a mean over photon energy. The dip is the lowest clear local minimum from 390 to 750 nm, and its place is only rough.", "r²SCAN misplaces the f levels of La, so the transitions from or to them are unreliable.", "The lowest plasmon is taken as the first energy at which ε₁ rises through zero with an ε₂ under 2, or under 5 if that zero is sharp. The strongest peak of energy loss can lie far higher."], "caution": "The crystal's structure or ground state is in some doubt; see the notes after the results.", "values": {"unscreened_plasma_energy_of_free_electrons_eV": 2.08, "least_unscreened_plasma_energy_over_polarisations_eV": 0.63, "polarisation_of_plasmon_and_onset": "along c", "lowest_plasmon_eV": 0.63, "interband_onset_eV": null, "width_of_clear_window_above_plasmon_eV": 0.0, "reflectance_percent": {"450 nm": 30, "550 nm": 44, "633 nm": 44, "650 nm": 43}, "permittivity_at_633_nm": {"ε1": 6.6, "ε2": 14}, "dip_in_reflectance": {"wavelength_nm": 450, "reflectance_percent": 30}, "interband_ε2": {"0.5 eV": 2.6, "0.75 eV": 1.2, "1 eV": 4.8, "1.25 eV": 13, "1.5 eV": 15, "2 eV": 14, "3 eV": 8.8, "5 eV": 6.4}, "colour_CIELAB": {"L*": 71, "a*": -2, "b*": 15, "C*": 15}, "sunlight_absorbed_by_an_opaque_piece_percent": 61, "daylight_through_a_10_nm_film_percent": 39, "width_of_hyperbolic_range_eV": 0.28, "absorption_of_a_small_sphere_in_water_um2_per_um3": {"400 to 700 nm": 15, "700 to 1350 nm": 2.9}, "mean_interband_ε2_from_800_to_2500_nm": 7.2}, "structure": {"cell": {"a": 4.12, "b": 14.237, "c": 3.959}, "sites": [["La", "4c", 0, 0.1373, 0.25], ["Si", "4c", 0, 0.4553, 0.25], ["F", "4c", 0, 0.7453, 0.25]], "relaxed_in": "r²SCAN", "starting_structure": "a calculated one from the Alexandria database"}, "ground_state": {"method": "r²SCAN", "program": "dft", "energy_above_hull_meV_per_atom": 0, "magnetic_order": "none"}, "notes_on_the_results": {"notes": ["The free electrons' plasma energy is 2.08 eV (2.4 along a, 0.6 along b and 2.6 along c). The plasmon is given for light polarised along c, where the crystal conducts best. With the transitions between bands, the lowest plasmon lies at 0.63 eV, where that polarisation's ε₁ rises through zero and ε₂, with the free electrons' part, is 4.3. With such a loss a zero counts only if its width is under a fifth of its energy, and this one's width is 0.08 eV, which depends on the assumed damping. By axis, the lowest plasmons are: 0.66 eV along a, none under 8 eV (a zero at 0.14 eV is too damped) along b and 0.63 eV along c.", "Up to 8 eV, the mean ε₂ of the transitions between bands has local peaks of 16 at 1.4 eV and 10 at 3.3 eV. For light polarised along c, the ε₂ of the transitions between bands is already over 1 at 0.3 eV, the lowest energy that is looked at, so no onset is given. It is over 1 at the plasmon, so no clear window, in which it would stay under 1, opens there.", "At 633 nm, by axis, ε is 6.1 + 20i along a, 12 + 4.7i along b and 2.2 + 17i along c. Depending on the polarisation, it reflects 49% along a, 32% along b and 49% along c, a contrast of 17 points.", "Between 0.5 and 5 eV, a small sphere of it in water absorbs with its most prominent peak at 0.61 eV, where its cross-section for each volume is 10 μm² per μm³ and ε is −2.9 + 3.5i for the polarisation that absorbs most. By 5 eV that cross-section has risen further, to 69. The sphere's plasmon needs ε₁ near −3.5 and a small ε₂.", "From 0.31 eV to 0.59 eV the crystal is hyperbolic: ε₁ is negative for one polarisation and positive for another, and in both larger in size than ε₂. The loss matters least at 0.44 eV, where ε is −19 + 9.6i along a, 6.6 + 2.2i along b and −29 + 16i along c. Its lower end is set by the positive ε₁, and just beyond it ε is 5.2 + 5.4i along b. Its upper end is set by the negative ε₁, and just beyond it ε is −3.5 + 3.7i along a.", "The remaining notes are on the crystal's structure and ground state.", "The ground state's bands, in r²SCAN, touch or overlap only slightly, and that functional can close a real gap."]}, "run_times": {"this_property": ["r²SCAN single point with independent-particle optics (6 atoms, 512 k-points, 256-point k-mesh for the optics, 82 bands, k·p interpolation between the k-points): 45 s on 4 vCPUs (AMD EPYC)."]}}